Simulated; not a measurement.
{"formula": "C17H19ClO", "space_group": "P-1", "property": "orbital make-up of the electronic states", "method": {"name": "r²SCAN+rVV10, with Löwdin's projections of the states", "program": "our DFT code", "known_error": "In our tests on 61 crystals, our DFT code and VASP agreed within 0.05 eV on a centre and 1 point on a share nine times in ten, but another choice of orbitals often changes a share by 10 to 60% of itself, and typically moves a centre by 0.1 eV, or by 0.3 for an early metal's d and 0.7 for a metal's p."}, "notes": ["Our DFT code projects the states on free atoms' orbitals, made orthogonal by Löwdin's method, and our own script averages over energy, so counts and shares are approximate.", "A shell's centre is the mean energy of the middle 80% of its filled states, over all its element's atoms, and its marks are the means around their 10% and 90% points. Its count includes its share of the bonds, so a formally empty shell has one too.", "What a shell has below the lowest energy that is counted, as in the 2s bands of N, O and F, is left out, so its count can be short.", "Energies are from the valence-band top, and states are counted down to −12 eV. A shell may have gaps between its marks, so its centre is a mean and needn't be a level. Weight in a distant band can pull a mark far out, and the centre too.", "The shares of the highest filled and the lowest empty state are means over any states that are degenerate with them. Those within 0.3 eV can differ, since a flatter band nearby can outweigh that state.", "The rest of the states lies in shells that aren't named, such as most elements' outer s, or in no orbital, as between the atoms.", "The remaining notes are on the crystal's structure and ground state.", "In a crystal of molecules, the gap in r²SCAN+rVV10 was typically 35 to 45% narrower than by G₀W₀ in our tests."], "structure": {"cell": {"a": 5.748, "b": 8.551, "c": 15.212, "alpha": 103.21, "beta": 97.66, "gamma": 105.65}, "sites": [["C", "2i", -0.0059, 0.2212, 0.2587], ["C", "2i", 0.0138, 0.5921, 0.1471], ["C", "2i", 0.033, 0.3407, 0.5388], ["C", "2i", 0.0678, 0.4614, 0.6218], ["C", "2i", 0.0745, 0.2051, 0.937], ["C", "2i", 0.0905, 0.5741, 0.8301], ["C", "2i", 0.0886, 0.3966, 0.2441], ["C", "2i", 0.0868, 0.0038, 0.3216], ["C", "2i", 0.1592, 0.0967, 0.709], ["C", "2i", 0.1304, 0.5293, 0.3356], ["C", "2i", 0.1623, 0.1614, 0.3058], ["C", "2i", 0.1808, 0.3716, 0.9168], ["C", "2i", 0.2002, 0.7735, 0.5029], ["C", "2i", 0.2522, 0.8798, 0.7709], ["C", "2i", 0.3283, 0.038, 0.7548], ["C", "2i", 0.3635, 0.6425, 0.378], ["C", "2i", 0.3983, 0.7645, 0.461], ["H", "2i", 0.018, 0.0986, 0.8752], ["H", "2i", 0.0802, 0.7971, 0.0284], ["H", "2i", 0.0813, 0.695, 0.2111], ["H", "2i", 0.1389, 0.6805, 0.8924], ["H", "2i", 0.1875, 0.3381, 0.5053], ["H", "2i", 0.174, 0.5897, 0.1158], ["H", "2i", 0.2161, 0.2203, 0.6972], ["H", "2i", 0.2503, 0.5507, 0.653], ["H", "2i", 0.2187, 0.9578, 0.3576], ["H", "2i", 0.2619, 0.5747, 0.8063], ["H", "2i", 0.2503, 0.4736, 0.9813], ["H", "2i", 0.2264, 0.8673, 0.5679], ["H", "2i", 0.2954, 0.3335, 0.159], ["H", "2i", 0.3389, 0.3677, 0.8843], ["H", "2i", 0.3537, 0.2398, 0.3299], ["H", "2i", 0.3875, 0.8367, 0.8069], ["H", "2i", 0.4187, 0.147, 0.5078], ["H", "2i", 0.5203, 0.1155, 0.7785], ["H", "2i", 0.4825, 0.3656, 0.6543], ["O", "2i", 0.3232, 0.4161, 0.218], ["Cl", "2i", 0.3037, 0.1608, 0.0138]], "relaxed_in": "r²SCAN+rVV10", "starting_structure": "a measured one from the Crystallography Open Database"}, "values": {"filled_shells": {"C 2p": {"electrons_per_atom": 2.9, "centre_eV": -4.25, "lower_mark_eV": -8.7, "upper_mark_eV": -0.6}, "H 1s": {"electrons_per_atom": 0.7, "centre_eV": -5.13, "lower_mark_eV": -9.6, "upper_mark_eV": -2.3}, "O 2p": {"electrons_per_atom": 4.8, "centre_eV": -3.63, "lower_mark_eV": -8.2, "upper_mark_eV": -0.8}, "Cl 3p": {"electrons_per_atom": 5.2, "centre_eV": -2.65, "lower_mark_eV": -5.5, "upper_mark_eV": -1.6}}, "shares_within_0.3_eV_of_the_valence_band_top_percent": {"C 2p": 98, "O 2p": 1, "the rest": 1}, "shares_within_0.3_eV_of_the_conduction_band_bottom_percent": {"C 2p": 90, "H 1s": 2, "the rest": 8}, "shares_of_the_highest_filled_state_percent": {"C 2p": 98, "H 1s": 1, "the rest": 1}, "shares_of_the_lowest_empty_state_percent": {"C 2p": 89, "H 1s": 2, "the rest": 8}}, "ground_state": {"method": "r²SCAN+rVV10", "program": "our DFT code", "energy_above_hull_meV_per_atom": 140, "magnetic_order": "none"}, "run_times": {"this_property": ["Our DFT code, r²SCAN+rVV10 single point with density of states (76 atoms, 60 k-points, 280-point k-mesh for the density of states): 2.7 min on 16 vCPUs (AMD EPYC)."]}}